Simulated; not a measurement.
{"material": "amorphous SiO₂/largely crystalline HfO₂ with an oxide layer of 50% Pa and 50% Ti, at 3.6×10¹⁴ cations/cm²", "family": "thinner and thicker dipole layers between amorphous silica and largely crystalline hafnia", "design": {"dopant": "Pa", "codopant": "Ti", "share": 50, "cations": 4}, "added_cations_1e14_per_cm2": {"Pa": 1.81, "Ti": 1.81}, "method": "Learned potentials made this structure. NEP89 quenched the two films, and PET-MAD relaxed them, and then, with every mass set to 25 u, melted the middle of the stack at 5000 K, held it at 3200 K for 4.5 ps, cooled it to 1400 K in 9 ps and then to 100 K, and relaxed it. r²SCAN at 500 eV (PAW, Γ point, dipole correction) then relaxed it for up to 12 steps, towards 0.12 eV/Å. Atoms tagged 0 stayed where the potentials put them, and those tagged 2 moved as one body. The undoped stacks' and crystalline oxides' values were calculated beforehand in the DFT code, with the same PAW files. A threshold shift is the vacuum step of a blank, which is the same stack with a layer of HfO₂, less this stack's. The blank's layer has as many cations as this one. What HSE06 adds to the blank is taken from a blank with eight. No cell was tested for whether bonds still join the silica to the hafnia.", "check_against_measurements": "At this dose the method failed its check. With La, Al and Y, mean shifts from the blank were 0.165 V off, where predicting no shift gives 0.166, though the three came out in the measured order. From the stack with no layer, which wasn't the check's zero, they were 0.05 V off. The measured values were interpolated or scaled from other doses, and the other elements and quantities are unchecked at this one. No measured shift was compared for Pa. Measured with Ti alone, in other stacks: about +0.25 V for 1 nm of its oxide (Maeng et al., Applied Physics Letters 96, 082905, 2010).", "limits": "There is no silicon channel, gate metal or fixed charge, and the layer was put at the interface by hand. The potentials have no explicit long-range electrostatics. PET-MAD's energies favour large dipoles more than r²SCAN's do, so it probably exaggerates differences between layers. The slab's free faces can set its gap. The melt's height is fixed by an assumed volume for each oxide, which the added thickness mostly repeats.", "note": "This is one small glass. Its step scatters from glass to glass by 0.6 to 1.2 V, depending on the layer, so only the mean of many is a prediction. A state's shares are as the DFT code divides it among the atoms, and another division would give other shares.", "zero_of_the_shifts": "The blank only adds HfO₂ to HfO₂, which should shift nothing, yet its vacuum step lies 0.21 ± 0.05 V from that of the stack with no layer, for an unknown cause. So the zero of these shifts is unsure by about that much, and those from the blank were mostly more negative than the measured ones. This layer's mean shift is negative from the blank and positive from the stack with no layer, so the calculation doesn't show which way it moves a threshold.", "threshold_shift_of_all_cells_V": {"mean": -0.113, "standard_error": 0.058, "cells": 128, "mean_from_the_stack_with_no_layer": 0.1}, "r2SCAN": {"vacuum_step_hafnia_less_silica_eV": -0.401, "slab_gap_eV": 2.561, "highest_filled_state_shares": {"O": 0.96, "Si": 0.0, "Hf": 0.04, "Pa": 0.0, "Ti": 0.0}, "lowest_empty_state_shares": {"O": 0.09, "Si": 0.0, "Hf": 0.0, "Pa": 0.91, "Ti": 0.0}, "threshold_shift_V": -1.17, "largest_force_left_eV_per_angstrom": 0.115, "dopants": {"Pa": {"effective_coordination_number": 3.78, "oxygen_bond_angstrom": 2.079, "share_of_its_oxygens_on_Si": 0.4, "share_of_its_oxygens_on_Hf": 0.6}, "Ti": {"effective_coordination_number": 4.38, "oxygen_bond_angstrom": 1.863, "share_of_its_oxygens_on_Si": 0.4, "share_of_its_oxygens_on_Hf": 0.8}}, "Si_O_Si_bridges": 41, "oxygens_on_one_Si": 14, "O_O_bonds": 0}, "structure_from_the_learned_potentials": {"cell_angstrom": [10.5, 10.5, 28.0], "elements": "O O O O O Si Si O O O O O O O Si O O Si O O O Si Si Si Si O O Si O O O Si O Si O O O O O O O Si O O O Si O Si O O Si Si O O Si O Si O O Si Si O O O Si O Si O O Si O Si Hf Hf Hf Hf Hf O O O O Hf O O Hf O Hf Hf Hf O O O O Hf O Hf O O O O O O O O O O O O O O O Hf Hf O Hf O Hf O O O Hf O Hf O O O O Hf O Hf O Hf Hf Hf O O O O O O O O O Hf O O Pa Ti O Pa O O Ti O O O O", "tags": "1110111100111110000111101000101100000110110110000100000100101100011000012121212121222121221112221112222122112112122122121111221111112122122122111111111111111", "positions_angstrom": [[8.482, 1.058, 14.279], [2.333, 7.513, 10.278], [2.268, 4.815, 10.091], [6.349, 4.383, 5.791], [6.798, 9.021, 9.28], [2.901, 5.267, 15.422], [2.899, 6.167, 10.874], [3.732, 0.2, 15.025], [3.03, 7.819, 6.144], [0.044, 4.913, 8.522], [10.497, 0.49, 9.793], [6.954, 2.384, 12.598], [7.999, 0.639, 10.217], [6.799, 4.744, 11.535], [4.555, 10.336, 13.666], [4.617, 9.996, 6.312], [5.6, 1.878, 5.798], [1.66, 4.864, 8.578], [2.139, 3.711, 7.546], [4.209, 7.886, 16.251], [0.389, 2.289, 14.708], [6.011, 3.277, 11.663], [2.472, 8.867, 9.446], [7.954, 4.515, 6.056], [6.061, 6.178, 11.016], [3.749, 8.804, 8.493], [10.024, 2.492, 7.477], [2.183, 3.877, 5.925], [6.092, 2.784, 10.144], [4.959, 3.397, 7.871], [1.119, 6.017, 18.611], [8.466, 2.283, 13.206], [3.728, 3.622, 5.495], [8.817, 10.15, 6.192], [9.662, 0.844, 5.46], [1.021, 2.878, 5.33], [1.15, 9.013, 8.49], [4.515, 3.494, 12.231], [6.649, 6.552, 9.55], [2.187, 6.271, 7.983], [4.491, 6.026, 10.742], [3.151, 0.952, 11.072], [5.723, 0.973, 8.27], [9.248, 8.756, 10.035], [2.635, 10.079, 10.456], [6.803, 7.678, 8.343], [1.872, 5.429, 5.516], [10.202, 9.527, 8.974], [5.679, 7.827, 7.174], [4.199, 0.632, 12.295], [5.149, 3.364, 6.243], [10.038, 2.383, 5.849], [9.385, 9.998, 7.693], [8.171, 4.303, 7.671], [5.798, 0.552, 6.688], [3.765, 1.814, 9.828], [9.48, 3.697, 8.419], [8.848, 3.365, 5.31], [9.515, 1.824, 12.039], [4.233, 8.568, 6.978], [7.833, 9.537, 10.428], [9.236, 2.975, 9.826], [7.244, 10.468, 6.308], [8.555, 5.945, 5.539], [9.135, 7.288, 6.258], [1.996, 1.872, 11.728], [5.096, 2.247, 9.019], [8.223, 7.359, 7.617], [0.26, 7.228, 6.436], [1.817, 6.752, 6.472], [8.934, 8.699, 5.457], [9.377, 1.47, 10.45], [0.983, 1.313, 22.254], [10.473, 4.252, 15.2], [3.578, 3.064, 21.169], [8.142, 6.767, 16.391], [8.826, 6.564, 21.146], [2.39, 5.971, 12.366], [2.461, 4.812, 20.874], [0.781, 3.783, 17.095], [7.706, 4.814, 20.862], [2.637, 9.515, 16.49], [4.948, 3.068, 22.643], [7.391, 10.058, 22.679], [6.243, 1.312, 22.266], [9.518, 8.099, 16.752], [3.579, 6.565, 21.167], [5.326, 7.305, 14.515], [8.824, 10.063, 21.145], [2.135, 3.061, 22.69], [7.075, 8.463, 14.961], [9.006, 4.924, 16.704], [1.262, 9.326, 15.1], [6.243, 4.813, 22.263], [10.193, 3.063, 22.621], [0.987, 4.811, 22.256], [1.209, 8.761, 12.37], [4.52, 8.75, 13.425], [9.092, 6.542, 18.933], [4.988, 1.32, 20.684], [4.988, 8.314, 20.682], [7.392, 6.564, 22.677], [2.134, 6.564, 22.683], [9.859, 0.75, 16.841], [7.707, 8.313, 20.858], [10.235, 1.317, 20.664], [1.433, 5.923, 15.239], [2.891, 3.321, 18.916], [10.236, 8.317, 20.666], [2.618, 3.662, 15.016], [4.044, 5.781, 14.447], [6.244, 8.311, 22.261], [10.432, 0.419, 15.061], [7.391, 3.065, 22.679], [0.987, 8.314, 22.254], [3.776, 6.611, 19.056], [3.576, 10.067, 21.166], [4.947, 10.067, 22.638], [3.346, 5.049, 16.959], [2.132, 10.064, 22.687], [2.631, 2.685, 16.992], [9.336, 6.722, 12.213], [5.444, 0.737, 16.379], [8.985, 3.057, 18.999], [10.194, 6.565, 22.62], [4.947, 6.565, 22.642], [4.572, 2.375, 16.702], [8.031, 5.687, 13.227], [1.681, 8.746, 18.026], [10.343, 8.226, 18.528], [7.094, 1.013, 17.361], [9.983, 4.74, 18.466], [8.824, 3.064, 21.146], [8.748, 1.153, 18.321], [2.46, 1.316, 20.871], [10.235, 4.812, 20.668], [2.044, 0.859, 16.938], [2.462, 8.317, 20.873], [4.986, 4.818, 20.683], [6.878, 5.959, 14.884], [10.191, 10.069, 22.62], [7.707, 1.313, 20.868], [4.583, 9.939, 17.72], [4.97, 7.977, 18.168], [6.022, 0.307, 14.304], [7.443, 9.386, 12.0], [2.381, 3.709, 12.712], [2.685, 5.175, 18.67], [8.694, 3.77, 13.857], [0.407, 7.547, 13.483], [9.094, 9.842, 19.052], [0.588, 4.376, 13.168], [7.682, 9.735, 13.792], [6.373, 6.897, 12.447], [9.447, 6.23, 14.654], [9.44, 9.325, 14.008], [6.616, 7.234, 17.615]]}, "structure_after_r2SCAN": {"cell_angstrom": [10.5, 10.5, 28.0], "elements": "O O O O O Si Si O O O O O O O Si O O Si O O O Si Si Si Si O O Si O O O Si O Si O O O O O O O Si O O O Si O Si O O Si Si O O Si O Si O O Si Si O O O Si O Si O O Si O Si Hf Hf Hf Hf Hf O O O O Hf O O Hf O Hf Hf Hf O O O O Hf O Hf O O O O O O O O O O O O O O O Hf Hf O Hf O Hf O O O Hf O Hf O O O O Hf O Hf O Hf Hf Hf O O O O O O O O O Hf O O Pa Ti O Pa O O Ti O O O O", "tags": "1110111100111110000111101000101100000110110110000100000100101100011000012121212121222121221112221112222122112112122122121111221111112122122122111111111111111", "positions_angstrom": [[8.491, 0.961, 14.251], [2.355, 7.506, 10.24], [2.282, 4.807, 10.084], [6.349, 4.383, 5.791], [6.775, 9.015, 9.266], [2.946, 5.135, 15.321], [2.904, 6.178, 10.858], [3.756, -0.038, 14.917], [3.03, 7.819, 6.144], [0.044, 4.913, 8.522], [10.503, 0.49, 9.774], [6.933, 2.308, 12.577], [7.99, 0.631, 10.139], [6.786, 4.683, 11.496], [4.601, 10.197, 13.557], [4.617, 9.996, 6.312], [5.6, 1.878, 5.798], [1.66, 4.864, 8.578], [2.139, 3.711, 7.546], [4.219, 7.717, 16.138], [0.4, 2.186, 14.611], [6.011, 3.218, 11.642], [2.468, 8.87, 9.437], [7.954, 4.515, 6.056], [6.072, 6.134, 10.993], [3.749, 8.804, 8.493], [10.024, 2.492, 7.477], [2.183, 3.877, 5.925], [6.095, 2.734, 10.125], [4.959, 3.397, 7.871], [1.163, 5.822, 18.494], [8.444, 2.18, 13.184], [3.728, 3.622, 5.495], [8.817, 10.15, 6.192], [9.662, 0.844, 5.46], [1.021, 2.878, 5.33], [1.15, 9.013, 8.49], [4.504, 3.436, 12.181], [6.635, 6.526, 9.523], [2.187, 6.271, 7.983], [4.492, 5.994, 10.754], [3.164, 0.932, 11.049], [5.723, 0.973, 8.27], [9.232, 8.75, 10.006], [2.619, 10.073, 10.445], [6.803, 7.678, 8.343], [1.872, 5.429, 5.516], [10.202, 9.527, 8.974], [5.679, 7.827, 7.174], [4.236, 0.567, 12.231], [5.149, 3.364, 6.243], [10.038, 2.383, 5.849], [9.385, 9.998, 7.693], [8.171, 4.303, 7.671], [5.798, 0.552, 6.688], [3.74, 1.804, 9.791], [9.48, 3.697, 8.419], [8.848, 3.365, 5.31], [9.484, 1.731, 12.011], [4.233, 8.568, 6.978], [7.824, 9.536, 10.396], [9.252, 2.974, 9.83], [7.244, 10.468, 6.308], [8.555, 5.945, 5.539], [9.135, 7.288, 6.258], [2.021, 1.856, 11.718], [5.08, 2.236, 9.007], [8.223, 7.359, 7.617], [0.26, 7.228, 6.436], [1.817, 6.752, 6.472], [8.934, 8.699, 5.457], [9.364, 1.45, 10.418], [1.085, 1.063, 22.103], [10.481, 4.134, 15.098], [3.68, 2.814, 21.018], [8.187, 6.572, 16.36], [8.928, 6.313, 20.995], [2.335, 5.989, 12.327], [2.563, 4.562, 20.723], [0.827, 3.623, 16.972], [7.808, 4.564, 20.71], [2.642, 9.329, 16.377], [5.05, 2.818, 22.492], [7.493, 9.808, 22.528], [6.345, 1.062, 22.114], [9.564, 7.916, 16.625], [3.681, 6.315, 21.016], [5.347, 7.192, 14.451], [8.926, 9.813, 20.994], [2.237, 2.811, 22.539], [7.07, 8.372, 14.905], [9.029, 4.706, 16.587], [1.266, 9.12, 14.995], [6.345, 4.563, 22.112], [10.295, 2.813, 22.47], [1.089, 4.561, 22.105], [1.116, 8.693, 12.275], [4.605, 8.621, 13.266], [9.121, 6.306, 18.759], [5.09, 1.07, 20.533], [5.09, 8.064, 20.531], [7.494, 6.314, 22.526], [2.236, 6.314, 22.532], [9.804, 0.61, 16.71], [7.809, 8.063, 20.707], [10.337, 1.067, 20.513], [1.473, 5.782, 15.156], [2.919, 3.082, 18.738], [10.338, 8.067, 20.515], [2.639, 3.537, 14.872], [4.065, 5.64, 14.304], [6.346, 8.061, 22.11], [10.493, 0.302, 14.977], [7.493, 2.814, 22.528], [1.089, 8.064, 22.103], [3.84, 6.369, 18.91], [3.678, 9.816, 21.015], [5.049, 9.816, 22.487], [3.402, 4.846, 16.832], [2.234, 9.814, 22.536], [2.64, 2.499, 16.811], [9.325, 6.669, 12.165], [5.448, 0.534, 16.285], [9.048, 2.825, 18.862], [10.296, 6.314, 22.469], [5.049, 6.315, 22.491], [4.571, 2.179, 16.523], [8.061, 5.6, 13.171], [1.721, 8.549, 17.914], [10.4, 7.99, 18.396], [7.062, 0.76, 17.316], [10.03, 4.501, 18.337], [8.926, 2.814, 20.995], [8.734, 0.919, 18.236], [2.562, 1.066, 20.72], [10.337, 4.562, 20.517], [1.968, 0.688, 16.685], [2.564, 8.067, 20.722], [5.088, 4.568, 20.532], [6.89, 5.859, 14.833], [10.293, 9.819, 22.469], [7.809, 1.063, 20.717], [4.533, 9.764, 17.631], [4.979, 7.811, 18.087], [6.041, 0.209, 14.212], [7.412, 9.374, 11.946], [2.397, 3.72, 12.637], [2.719, 4.949, 18.544], [8.697, 3.667, 13.804], [0.418, 7.454, 13.43], [9.169, 9.602, 18.908], [0.586, 4.292, 13.049], [7.704, 9.636, 13.752], [6.428, 6.839, 12.407], [9.464, 6.1, 14.59], [9.458, 9.237, 13.942], [6.64, 7.139, 17.524]]}, "run_times": ["melt and quench of 2 cells with the learned potential PET-MAD, 64 runs (157 atoms): 2,881 to 5,072 s each on 4 vCPUs (AMD EPYC, Intel Xeon).", "r²SCAN relaxation, 128 runs (157 atoms): 194 to 1,286 s each on 16 vCPUs (AMD EPYC, Intel Xeon).", "HSE06 single point, 4 runs (157 atoms): 409 to 692 s each on 16 vCPUs (AMD EPYC)."]}